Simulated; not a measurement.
{"formula": "TiRhAs", "space_group": "F-43m", "property": "Pockels effect", "method": {"name": "r²SCAN perturbation theory for χ⁽²⁾, the Raman tensors, the Born charges and the vibrations at Γ, in a clamped cell at 0 K and at low optical frequency", "program": "The DFT code, with our own scripts for combining those by Veithen, Gonze and Ghosez's formula", "known_error": "In our tests on three crystals whose gaps in r²SCAN are under 1.5 eV, CdSe's r was 0.9 times the measured one, GaAs's 1.4 times, and CuCl's had the wrong sign."}, "notes": ["r is in Voigt's notation, with x, y and z along a, b and c. Symmetry gives the entries that aren't listed, and all change sign in the inverted crystal.", "Each largest value is over all polarisations of the light and directions of the field. The field's sense, which isn't given, is the one that makes r positive, and its parts' signs follow that.", "A field E changes the refractive index n by −n³rE/2.", "A direction in square brackets is a lattice vector's."], "values": {"largest_r_pm_per_V": 0.62, "largest_n3r_pm_per_V": 43.6, "largest_n3r_over_the_permittivity_along_the_field_pm_per_V": 1.76, "of_the_largest_r": {"light_polarised": "along [111]", "field": "along [111]", "electrons_part_pm_per_V": -0.65, "ions_part_pm_per_V": 1.28, "clamped_permittivity_along_the_field": 24.7, "vibrations_that_give_most": [{"frequency_cm-1": 254, "part_pm_per_V": 1.33, "kinetic_energy": "65% on Ti and 34% on Rh"}]}, "r_pm_per_V": {"r41": -0.54}, "electrons_parts_pm_per_V": {"r41": 0.56}, "ions_parts_pm_per_V": {"r41": -1.1}, "refractive_index": 4.119}, "structure": {"cell": {"a": 5.856}, "sites": [["Ti", "4a", 0, 0, 0], ["Rh", "4c", 0.25, 0.25, 0.25], ["As", "4b", 0.5, 0.5, 0.5]], "relaxed_in": "r²SCAN", "starting_structure": "a calculated one from the Open Quantum Materials Database"}, "ground_state": {"method": "r²SCAN", "program": "dft", "energy_above_hull_meV_per_atom": 0, "magnetic_order": "none"}, "notes_on_the_results": {"notes": ["The electrons' response keeps r²SCAN's own gap, which is about 1.0 eV on its k-mesh, though a mesh can miss the band edges. The cell is clamped, as above its acoustic resonances, so the part that a piezoelectric strain adds is left out.", "The product n³r is largest for about the same light and field as r.", "The ratio of n³r to the clamped permittivity along the field is largest for about the same light and field as r.", "The remaining notes are on the crystal's structure and ground state.", "At its size, the gap in r²SCAN is typically 20 to 40% too narrow, by our tests, and can be under half the real one."]}, "run_times": {"this_property": ["r²SCAN DFPT Raman tensors and χ⁽²⁾ with their ground state (3 atoms, 6×6×6 k-mesh, 8×8×8 k-mesh for the density and further k-points of its own for the field's response): 29 s on 16 vCPUs (Intel Xeon).", "r²SCAN DFPT Γ-point phonons, permittivity and Born charges with their ground state (3 atoms, 7×7×7 k-mesh, further k-points of its own for the field's response): 20 s on 4 vCPUs (Intel Xeon).", "Together these used 9.1 vCPU-minutes."]}}